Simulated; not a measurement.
{"formula": "CdZr4(PO4)6", "space_group": "R-3", "property": "band gap under pressure", "method": {"name": "r²SCAN, from cells of slightly less and more volume with the shape and atoms relaxed, at 0 K", "program": "dft", "known_error": "In our tests of r²SCAN on nine mostly stiff crystals without moments, the gap's dE/d ln V was on average 1.0 eV from the measured one and its dE/dP 7 meV per GPa, though a soft crystal's error per GPa can be many times that."}, "notes": ["The remaining notes are on the crystal's structure and ground state.", "The gap in r²SCAN is typically 20 to 30% too narrow, by our tests."], "caution": "Some of these results are doubtful; see the notes after them.", "structure": {"cell": {"a": 8.901, "c": 22.205}, "sites": [["Cd", "3a", 0, 0, 0], ["Zr", "6c", 0, 0, 0.1479], ["Zr", "6c", 0, 0, 0.3643], ["P", "18f", 0.0113, 0.2936, 0.7463], ["O", "18f", 0.0123, 0.1974, 0.8037], ["O", "18f", 0.0259, 0.202, 0.6909], ["O", "18f", 0.028, 0.208, 0.4133], ["O", "18f", 0.0245, 0.8379, 0.9196]], "relaxed_in": "r²SCAN", "starting_structure": "a calculated one from the Materials Project"}, "values": {"gap_slope_with_pressure_meV_per_GPa": null, "gap_slope_with_log_volume_eV": null, "least_direct_gap_slope_with_log_volume_eV": null, "hydrostatic_bulk_modulus_GPa": 105}, "ground_state": {"method": "r²SCAN", "program": "dft", "energy_above_hull_meV_per_atom": 0, "band_gap_eV": 4.65, "magnetic_order": "none"}, "notes_on_the_results": {"notes": ["With 2% less and more volume (steps of 0.02 in ln V), and the shape and atoms relaxed, the pressure changes by +2.14 and −2.06 GPa, which is a bulk modulus of 105 GPa. Each 1% of volume changes a by 0.22% and c by 0.57%.", "The r²SCAN gap changes by +215 meV when squeezed and by −293 meV when stretched. Those make no single slope. The squeezed side alone gives a dE/d ln V of −10.74 eV and the stretched side −14.64, and neither counts as a result.", "The least direct gap changes by +238 meV when squeezed and by −296 meV when stretched. Those make no single slope. The squeezed side alone gives a dE/d ln V of −11.89 eV and the stretched side −14.81, and neither counts as a result."]}, "run_times": {"this_property": ["r²SCAN relaxation in a fixed cell, 5 runs (35 atoms, 98 k-points): from 18 s (2 steps) to 35 s (7 steps) on 16 vCPUs (AMD EPYC), summing to 2.1 min.", "r²SCAN single point with band energies, 3 runs (35 atoms, bands at 30 k-points): from 13 s (25 k-points) to 15 s (3×3×3 k-mesh) on 16 vCPUs (AMD EPYC), summing to 41 s.", "Together these used 45 vCPU-minutes."]}}